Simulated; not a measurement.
{"formula": "Be2GeSiAs4", "space_group": "I-4", "property": "lattice thermal conductivity", "of": {"temperature_K": 600}, "method": {"name": "the phonons' Boltzmann equation with three-phonon, four-phonon and isotope scattering, and wave-like tunnelling between branches, on forces from r²SCAN", "program": "The DFT code, phono3py 4.13 and FourPhonon 1.3, with our own scripts for the force constants", "known_error": "In our test of r²SCAN near 300 K on 44 crystals that are bonded in three dimensions, it lay typically 13% above single crystals' measured values and 50% above polycrystals', and one in ten was off by a factor of 2."}, "notes": ["Ge and Si are ordered here on sites with like surroundings, over which a real sample may mix them at random. The conductivity is the ordered model's. Scattering by disorder is left out, so the disordered alloy's may be several times lower, above all where it mixes unlike masses.", "The conductivity is a mean over directions, for the perfect lattice as it is at 0 K, whether or not that survives to this temperature.", "The force constants were fitted to the forces in 178 randomly displaced supercells, with Born charges found by perturbation theory with r²SCAN.", "The strongest bonds set the cubic forces' share, which says little of a loosely held atom.", "The carriers' medians are weighted by the heat that each mode carries, and that of the free path needn't be the product of the other two. These medians follow whichever modes still carry the heat, so more scattering can raise them.", "Branches are counted from the lowest at each wavevector.", "The phonons' mesh has 1,210 wavevectors, and a listed mode's share of the heat is that of all its equivalent wavevectors together. The modes nearest Γ also stand for the longer waves that the mesh misses, so their shares, and those of the lowest frequencies, depend on the mesh.", "The grains' walls are taken to scatter every phonon. The values by axis within one grain have the bulk crystal's tunnelling.", "Wavevectors q are in the reciprocal axes of the conventional cell."], "values": {"conductivity_W_per_m_K": 26, "conductivity_by_axis_W_per_m_K": {"a": 26, "b": 26, "c": 25}, "isotopically_pure_conductivity_W_per_m_K": 26, "conductivity_in_100_nm_grains_W_per_m_K": 10, "conductivity_by_axis_within_one_100_nm_grain_W_per_m_K": {"a": 11, "b": 11, "c": 9.4}, "frequency_below_which_heat_is_carried_in_100_nm_grains_cm-1": {"50%": 90, "90%": 159}, "percent_of_heat_by_the_lowest_three_branches_in_100_nm_grains": 63, "lattice_thermal_diffusivity_mm2_per_s": 13, "isochoric_heat_capacity_MJ_per_m3_K": 2.04, "heat_carriers": {"median_free_path_nm": 180, "median_speed_km_per_s": 3.0, "median_lifetime_ps": 46, "percent_of_heat_capacity_that_carries_half_the_heat": 0.92}, "frequency_below_which_heat_is_carried_cm-1": {"50%": 63, "90%": 136}, "percent_of_heat_by_frequency_cm-1": {"0 to 40": 25, "40 to 60": 20, "60 to 80": 19, "80 to 100": 16, "100 to 120": 5, "120 to 140": 6, "140 to 160": 4, "over 160": 4}, "percent_of_heat_by_branch": {"1": 35, "2": 21, "3": 26, "4": 2, "5": 2, "6": 2, "7 to 24": 11}, "modes_that_carry_the_most_heat": [{"branch": 1, "at": "q = (1/11, 0, 1/5)", "equivalent_wavevectors": 8, "frequency_cm-1": 26, "speed_km_per_s": 3.0, "lifetime_ps": 620, "percent_of_heat": 6.5}, {"branch": 3, "at": "q = (1/11, 0, 0)", "equivalent_wavevectors": 4, "frequency_cm-1": 31, "speed_km_per_s": 5.5, "lifetime_ps": 310, "percent_of_heat": 5.8}, {"branch": 1, "at": "q = (1/11, 1/11, 0)", "equivalent_wavevectors": 4, "frequency_cm-1": 24, "speed_km_per_s": 3.0, "lifetime_ps": 680, "percent_of_heat": 3.3}, {"branch": 3, "at": "q = (0, 0, 1/5)", "equivalent_wavevectors": 2, "frequency_cm-1": 34, "speed_km_per_s": 5.5, "lifetime_ps": 280, "percent_of_heat": 2.9}, {"branch": 3, "at": "q = (1/11, 0, 1/5)", "equivalent_wavevectors": 8, "frequency_cm-1": 50, "speed_km_per_s": 5.7, "lifetime_ps": 72, "percent_of_heat": 2.6}, {"branch": 3, "at": "q = (1/11, 1/11, 0)", "equivalent_wavevectors": 4, "frequency_cm-1": 48, "speed_km_per_s": 5.7, "lifetime_ps": 120, "percent_of_heat": 2.0}, {"branch": 2, "at": "q = (1/11, 1/11, 1/5)", "equivalent_wavevectors": 8, "frequency_cm-1": 33, "speed_km_per_s": 3.1, "lifetime_ps": 160, "percent_of_heat": 1.6}, {"branch": 1, "at": "q = (1/11, 1/11, 1/5)", "equivalent_wavevectors": 8, "frequency_cm-1": 33, "speed_km_per_s": 3.1, "lifetime_ps": 140, "percent_of_heat": 1.4}], "heat_capacity_weighted_anharmonic_linewidth_percent_of_frequency": 0.83, "cubic_forces_at_classical_thermal_displacements_percent_of_harmonic": 21, "four_phonon_percent_of_heat_carrying_phonons_scattering": 13, "tunnelling_percent_of_conductivity": 0}, "structure": {"cell": {"a": 5.367, "c": 10.745}, "sites": [["Be", "2a", 0, 0, 0], ["Be", "2c", 0, 0.5, 0.25], ["Ge", "2b", 0, 0, 0.5], ["Si", "2d", 0, 0.5, 0.75], ["As", "8g", 0.2274, 0.2441, 0.1273]], "relaxed_in": "r²SCAN", "starting_structure": "a calculated one from the Open Quantum Materials Database"}, "ground_state": {"method": "r²SCAN", "program": "dft", "energy_above_hull_meV_per_atom": 0, "magnetic_order": "none"}, "notes_on_the_results": {"notes": ["The conductivity would be 17% higher without four-phonon scattering, and 1% lower in the relaxation-time approximation.", "Our own correction for the longest sound waves, which phono3py's mesh samples poorly, gives 12% of the conductivity.", "By the fitted force constants, the lowest optical mode at Γ is 116 cm⁻¹, moving the atoms mostly perpendicular to c, with 71% of its kinetic energy on As and 20% on Ge; and the lowest mode of the waves that double the cell, at q = (1/2, 1/2, 0), is 82 cm⁻¹, moving the atoms mostly perpendicular to c, with 62% of its kinetic energy on As and 35% on Ge.", "A separate calculation of its harmonic spectrum, by frozen waves, found no imaginary mode at its own wavevectors.", "The remaining notes are on the crystal's structure and ground state.", "At its size, the gap in r²SCAN is typically 20 to 40% too narrow, by our tests, and can be under half the real one."]}, "run_times": {"this_property": ["Drawing of randomly displaced supercells: 2 s on 4 vCPUs (AMD EPYC).", "r²SCAN single point, 78 runs: from 8 s (40 atoms, 9 k-points) to 16 s (40 atoms, 24 k-points) on 16 vCPUs (AMD EPYC), summing to 13 min.", "r²SCAN single point, 104 runs: from 11 s (24 atoms, 9 k-points) to 28 s (32 atoms, 12 k-points) on 4 vCPUs (AMD EPYC), summing to 34 min.", "r²SCAN DFPT permittivity and Born charges with their ground state (8 atoms, 128 k-points, 432-point k-mesh for the density and further k-points of its own for the field's response): 68 s on 16 vCPUs (AMD EPYC).", "phono3py and FourPhonon, phonon Boltzmann transport with three-phonon scattering and randomly sampled four-phonon processes, after a fit of force constants to given forces (8 atoms, 1,210 three-phonon q-points): 3.5 min on 16 vCPUs (Intel Xeon).", "Together these used 7.0 vCPU-hours."]}}